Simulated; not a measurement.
{"fragment": "SiI2", "formula": "SiI2", "face": "TiSi(210)", "about": "Part of a network of reactions for the thermal atomic layer deposition of TiSi on itself. The slab was cut from the crystal at rev-vdW-DF2's lattice (a = 6.520, b = 3.632, c = 4.994 Å), and is 8.2 Å thick, with its lowest 56% of atoms held and Si outermost. In rev-vdW-DF2 it had the lowest surface energy of 38 endings of 9 low-index faces that aren't polar, each in its smallest cell, at chemical potentials midway between those of the film's equilibria with its two neighbouring solids. In rev-vdW-DF2's tests of this slab with Cl, CO and an adatom, a finer k-mesh than the energies' moved an energy of adsorption by up to 0.005 eV (0.3%), a wider cell (where the site was the same) by 0.006 eV (0.4%), and more held layers by 0.03 eV (1.6%), where the percentages are of those energies' mean size.", "method": "Plane-wave PAW DFT. rev-vdW-DF2 made the structures and vibrations, from starts that learned potentials proposed, and r²SCAN+rVV10, optB88-vdW and RPBE are single points on those structures. optB88-vdW is close kin to rev-vdW-DF2, so their agreement shows little, and RPBE has no dispersion, so it binds large fragments too weakly. A star marks what is adsorbed. Each fragment is alone in its cell on a clean face, where a film that grows is crowded and rough. Energies are electronic, with no zero-point energy unless they say so. The slab is Ti32Si32, with its lowest 36 atoms held, in a cell of 0.97 nm² by 25 Å, with a dipole correction. Its k-mesh is 2×2 shifted for structures and 3×3 shifted for energies, which are extrapolated from a Gaussian smearing of 0.2 eV. Each energy had a search for lower electronic states. rev-vdW-DF2's also tested for a magnet, and the other methods have spin only where it found one. Free molecules and solids were relaxed in rev-vdW-DF2 too, in cells and meshes of their own, and each method has one cutoff for them and the slab. Atoms count as bonded within 1.22 times the sum of their covalent radii plus 0.1 Å, and hollows of different stacking aren't told apart. Wavenumbers are with the slab held still, so by the reduced mass the stretch of a bond to one of its atoms is too low, by up to about half where that atom is much the lighter.", "search": "The learned potential PET-MAD relaxed 112 starts, which were made by docking it at random sites. It then tried 64 changes to the lowest. Another learned potential relaxed 144 more starts. DFT relaxed 5 of the proposed structures.", "known_errors": ["Against 9 binding energies of H, O and small molecules on Ru, Rh and Ir, derived from measurements, the mean absolute error was 0.33 eV (29% of the mean size) in rev-vdW-DF2, 0.49 (43%) in r²SCAN+rVV10, 0.33 (29%) in optB88-vdW and 0.29 (25%) in RPBE. In rev-vdW-DF2, all of them were too strong. RPBE's error is mostly that of NH₃ and two alkanes, which it binds too weakly or not at all. In rev-vdW-DF2, 7 differences between them of over 0.2 eV (0.61 on average) were 25% off, and 100% had the right sign. So rev-vdW-DF2 missed our pass mark (0.2 eV and 25%, with differences under 50% off and 85% right in sign). Trends between faces are barely tested. No measured case had a halogen, a precursor or a large ligand, or was on Mo or a compound.", "A random 75 early fragments were searched again, about three times as hard and from another seed. In rev-vdW-DF2 that found a state over 0.1 eV lower (3% of a mean formation energy) in 6 of them, by at most 0.8 eV. The larger ones among them had had about 50 to 65 starts on PET-MAD, where later ones have 112."], "first_starts_that_became_something_else_on_PET-MAD": {"SiI* + I*": 46, "2 I* + Si*": 9}, "adsorption_energy_eV": {"reaction": "SiI2(g) → SiI2*", "rev-vdW-DF2": -3.01, "r²SCAN+rVV10": -3.13, "optB88-vdW": -2.91, "RPBE": -1.73, "range": "1.40 eV, 52% of their mean size (0.22 eV without RPBE)", "signs": "agree"}, "formation_energy_eV": {"reaction": "2 HI(g) + SiH4(g) → SiI2* + 3 H2(g)", "rev-vdW-DF2": -3.09, "r²SCAN+rVV10": -2.95, "optB88-vdW": -3.03, "RPBE": -1.76, "range": "1.33 eV, 49% of their mean size (0.14 eV without RPBE)", "signs": "agree"}, "desorption": {"about": "Whole, by detailed balance with an ideal gas, assuming that every collision sticks with no barrier, on 15 sites a nm². It may react sooner. The adsorbate's atoms vibrate harmonically on a rigid slab, with imaginary modes and those under 50 cm⁻¹ raised to that, which understates the entropy of what is loosely bound.", "°C": [200, 300, 400], "rev-vdW-DF2_zero_point_change_on_adsorbing_eV": 0.02, "free_energy_of_adsorption_at_10_Pa_eV": {"rev-vdW-DF2": [-1.67, -1.4, -1.14], "r²SCAN+rVV10": [-1.79, -1.52, -1.26], "optB88-vdW": [-1.57, -1.3, -1.04], "RPBE": [-0.39, -0.12, 0.14]}, "log10_rate_constant_per_s": {"rev-vdW-DF2": [-14.1, -8.7, -4.9], "r²SCAN+rVV10": [-15.4, -9.8, -5.9], "optB88-vdW": [-13.0, -7.8, -4.2], "RPBE": [-0.5, 2.5, 4.6], "range": [14.9, 12.3, 10.5], "range_without_RPBE": [2.4, 2.0, 1.7]}}, "in_rev-vdW-DF2": {"bonded": "I to 1 Ti; Si to 1 Si and 2 Ti; I to 2 Ti", "bonds_to_the_slab_Å": {"I1–Ti(s)": [2.88], "Si2–Si(s)": [2.47], "Si2–Ti(s)": [2.58, 2.61], "I3–Ti(s)": [2.81, 3.2]}, "own_bonds_Å": {"I1–Si2": 2.68}, "bader_charge_e": -0.85, "bader_charges_e": {"I1": -0.4, "Si2": -0.03, "I3": -0.41}, "work_function_eV": {"clean": 4.59, "with_it": 4.69}, "d_band_centre_of_the_bonded_atoms_when_clean_eV": 1.02, "largest_move_of_a_slab_atom_Å": 0.27, "wavenumbers_cm-1": "37 44 49 60 86 99 159 198 280", "poses_and_their_eV_above_it_on_the_structures_mesh": [["I to 1 Ti (×2); Si to 1 Si and 1 Ti", 0.0], ["I to 1 Ti; Si to 1 Si and 2 Ti; I to 2 Ti", 0.0], ["I to 1 Ti (×2); Si to 1 Si and 1 Ti", 0.09], ["I to 1 Ti; Si to 1 Si and 2 Ti", 0.35], ["I to 1 Ti (×2); Si to 1 Si and 2 Ti", 0.44]], "structure_Å": "I1 0.00 0.00 2.53; Si2 1.74 -1.57 1.23; I3 4.42 -0.03 2.03; Ti(s) 0.04 0.85 -0.22; Si(s) 0.51 -1.53 -0.91; Ti(s) 2.90 -0.37 -0.76; Ti(s) 2.25 -3.54 -0.36; Ti(s) 5.98 -0.20 -0.29"}, "run_times": ["a search for a fragment's poses with the learned potential PET-MAD (67 atoms): 301 s on 16 vCPUs (Intel Xeon).", "relaxations with a learned potential, and not DFT (67 atoms): 13 s on one shared H100.", "rev-vdW-DF2 relaxation of a slab, 6 runs (64 to 67 atoms): 44 to 195 s each on 16 vCPUs (AMD EPYC, Intel Xeon).", "rev-vdW-DF2 single point on a slab, with a search for lower electronic states, 4 runs (64 to 67 atoms): 60 to 381 s each on 16 vCPUs (AMD EPYC, Intel Xeon).", "r²SCAN+rVV10 single point on a slab, with a search for lower electronic states, 2 runs (64 to 67 atoms): 122 to 346 s each on 16 vCPUs (Intel Xeon).", "optB88-vdW single point on a slab, with a search for lower electronic states, 2 runs (64 to 67 atoms): 38 to 72 s each on 16 vCPUs (AMD EPYC, Intel Xeon).", "RPBE single point on a slab, with a search for lower electronic states, 2 runs (64 to 67 atoms): 31 to 32 s each on 16 vCPUs (Intel Xeon).", "rev-vdW-DF2 force constants of an adsorbate by finite differences in the DFT code (67 atoms): 511 s on 16 vCPUs (Intel Xeon)."]}